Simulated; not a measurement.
{"formula": "LaScCu3", "space_group": "Cmcm", "property": "electric field gradients and quadrupole couplings", "method": {"name": "r²SCAN", "program": "dft", "known_error": "In our tests on 74 crystals, 83 quadrupole couplings of various elements lay typically 10% from the measured ones, and within 25% four times in five, though small ones can be far off."}, "notes": ["The gradients are for atoms at rest. Vzz is the tensor's principal value of largest size. A coupling is the size of eQVzz/h, for the isotope's tabulated quadrupole moment Q (Stone, IAEA, INDC(NDS)-0833, 2021). A site's number counts its element's sites in the structure's order."], "caution": "Some of these results are doubtful; see the notes after them.", "values": {"sites": {"La": {"Vzz_1e21_V_per_m2": 7.32, "asymmetry": 0.06, "isotope": "139La", "quadrupole_coupling_size_MHz": 36.5, "highest_NQR_line_MHz": 7.81}, "Sc": {"Vzz_1e21_V_per_m2": -1.31, "asymmetry": 0.18, "isotope": "45Sc", "quadrupole_coupling_size_MHz": 6.99, "highest_NQR_line_MHz": 1.49}, "Cu1": {"Vzz_1e21_V_per_m2": 6.34, "asymmetry": 0.35, "Vzz_axis": "along a", "isotope": "63Cu", "quadrupole_coupling_size_MHz": 33.8, "highest_NQR_line_MHz": 17.2}, "Cu2": {"Vzz_1e21_V_per_m2": 5.9, "asymmetry": 0.38, "Vzz_axis": "along a", "isotope": "63Cu", "quadrupole_coupling_size_MHz": 31.4, "highest_NQR_line_MHz": 16.1}, "Cu3": {"Vzz_1e21_V_per_m2": -4.78, "asymmetry": 0.42, "Vzz_axis": "along c", "isotope": "63Cu", "quadrupole_coupling_size_MHz": 25.4, "highest_NQR_line_MHz": 13.1}}}, "structure": {"cell": {"a": 3.658, "b": 25.139, "c": 4.215}, "sites": [["La", "4c", 0, 0.0768, 0.25], ["Sc", "4c", 0, 0.7907, 0.25], ["Cu", "4c", 0, 0.3722, 0.25], ["Cu", "4c", 0, 0.4736, 0.25], ["Cu", "4c", 0, 0.6821, 0.25]], "relaxed_in": "r²SCAN", "starting_structure": "a calculated one from the Alexandria database"}, "ground_state": {"method": "r²SCAN", "program": "dft", "energy_above_hull_meV_per_atom": 49, "magnetic_order": "none"}, "notes_on_the_results": {"notes": ["By Löwdin's projections, Cu1's d orbitals hold 9.70 electrons, and dxy + dx²−y² − (dxz + dyz)/2 − dz² is 0.00, with z along the axis of Vzz; Cu2's d orbitals hold 9.72 electrons, and dxy + dx²−y² − (dxz + dyz)/2 − dz² is −0.01, with z along the axis of Vzz; Cu3's d orbitals hold 9.71 electrons, and dxy + dx²−y² − (dxz + dyz)/2 − dz² is 0.00, with z along the axis of Vzz. These counts move charge from anions to cations, so they compare only between sites with like neighbours, and to about 0.03 electron. A positive imbalance makes Vzz more positive, but uneven p orbitals, which aren't counted, often outweigh it.", "At La and Sc, a coarser mesh of k-points may change the gradient by up to a quarter, or by 0.04 × 10²¹ V/m² where it is small."]}, "run_times": {"this_property": ["r²SCAN single point with electric field gradients, 2 runs (10 atoms): 23 s (960 k-points) and 49 s (2,520 k-points) on 16 vCPUs (AMD EPYC).", "r²SCAN single point (10 atoms, 540 k-points): 70 s on 4 vCPUs (AMD EPYC).", "Together these used 24 vCPU-minutes."]}}